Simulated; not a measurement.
{"formula": "Rb2PO3F", "space_group": "Pnma", "property": "Seebeck coefficient against doping and temperature", "of": {"carriers": "holes"}, "method": {"name": "Boltzmann equation at a constant relaxation time, on r²SCAN's bands with spin–orbit coupling", "program": "The DFT code and BoltzTraP2 26.3.1", "known_error": "In our only tests with gaps over 1 eV in r²SCAN, on three oxides and TiCoSb, whose gaps reach 2.2 eV, it fell short of all 14 measured coefficients, typically by a third. Our checks add no k-points between the lines that a note describes, so a value can occasionally be off by several times what they show, above all where many bands cross near an edge, as in a supercell."}, "notes": ["Each mass is that of one parabolic band with as many holes and the same conductivity or Seebeck coefficient.", "While one sign of carrier conducts, the coefficient depends on how the relaxation time changes with energy, and not on its length. The second set of values has scattering in proportion to the density of states, which in doped crystals missed measurements by more, nearly always falling short, and sometimes had the wrong sign.", "The highest power factor is sought among the dopings of 10¹⁷ to 10²¹ per cm³ that give the coefficient the carriers' own sign, and leave the Fermi level within 0.5 eV of the gap.", "Doping only moves the Fermi level in the static crystal's bands, which is crude at 10²¹ per cm³. Phonon drag and polarons are left out, and whether the crystal can be so doped or so heated isn't calculated.", "The remaining notes are on the crystal's structure and ground state.", "The gap in r²SCAN is typically 20 to 30% too narrow, by our tests."], "caution": "Some of these results are doubtful; see the notes after them.", "structure": {"cell": {"a": 7.898, "b": 6.116, "c": 10.511}, "sites": [["Rb", "4c", 0.0037, 0.25, 0.2158], ["Rb", "4c", 0.1713, 0.25, 0.5796], ["P", "4c", 0.2421, 0.25, 0.9158], ["O", "4c", 0.3068, 0.25, 0.0511], ["O", "8d", 0.2251, 0.5417, 0.343], ["F", "4c", 0.0346, 0.25, 0.933]], "relaxed_in": "r²SCAN", "starting_structure": "a measured one from the Crystallography Open Database"}, "values": {"net_doping_per_cm3": [1e+18, 1e+19, 1e+20, 1e+21], "seebeck_coefficient_microvolt_per_K": {"300 K": [720, 522, 324, 134], "600 K": [775, 577, 378, 178], "900 K": [796, 597, 399, 197]}, "seebeck_coefficient_with_scattering_by_density_of_states_microvolt_per_K": {"300 K": [673, 474, 278, 97], "600 K": [742, 544, 345, 147], "900 K": [772, 573, 374, 173]}, "seebeck_coefficient_by_axis_microvolt_per_K": {"a": {"300 K": [683, 485, 287, 99], "600 K": [756, 558, 360, 165], "900 K": [788, 590, 392, 192]}, "b": {"300 K": [730, 531, 334, 146], "600 K": [782, 583, 385, 185], "900 K": [800, 601, 402, 200]}, "c": {"300 K": [711, 513, 315, 120], "600 K": [766, 568, 369, 170], "900 K": [790, 592, 393, 192]}}, "conductivity_over_relaxation_time_1e18_per_ohm_m_s": {"300 K": [0.0049, 0.049, 0.48, 4.2], "600 K": [0.0031, 0.031, 0.3, 2.7], "900 K": [0.002, 0.02, 0.2, 1.8]}, "conductivity_over_relaxation_time_by_axis_1e18_per_ohm_m_s": {"a": {"300 K": [0.00059, 0.0059, 0.057, 0.4], "600 K": [0.00029, 0.0029, 0.029, 0.24], "900 K": [0.00018, 0.0018, 0.018, 0.16]}, "b": {"300 K": [0.0079, 0.079, 0.79, 7.2], "600 K": [0.0053, 0.053, 0.53, 4.8], "900 K": [0.0036, 0.036, 0.36, 3.3]}, "c": {"300 K": [0.0061, 0.061, 0.6, 5.0], "600 K": [0.0035, 0.035, 0.35, 3.0], "900 K": [0.0023, 0.023, 0.22, 2.0]}}, "fermi_level_below_the_valence_band_top_eV": {"300 K": [-0.16, -0.1, -0.04, 0.04], "600 K": [-0.38, -0.26, -0.14, -0.01], "900 K": [-0.61, -0.43, -0.25, -0.07]}, "conductivity_mass_in_electron_masses": {"300 K": [5.8, 5.8, 5.9, 6.7], "600 K": [9.2, 9.2, 9.3, 11], "900 K": [14, 14, 14, 16]}, "seebeck_mass_in_electron_masses": {"300 K": [5.8, 5.8, 5.7, 5.2], "600 K": [4.4, 4.4, 4.4, 4.0], "900 K": [3.5, 3.5, 3.4, 3.1]}, "highest_power_factor_over_relaxation_time_1e10_W_per_m_K2_s": {"300 K": 8.2, "600 K": 8.6, "900 K": 7.0}, "doping_at_that_power_factor_per_cm3": {"300 K": 6e+20, "600 K": 8e+20, "900 K": 1e+21}, "seebeck_coefficient_at_that_power_factor_microvolt_per_K": {"300 K": 177, "600 K": 195, "900 K": 200}, "gap_of_these_bands_eV": 5.19}, "ground_state": {"method": "r²SCAN", "program": "dft", "energy_above_hull_meV_per_atom": 0, "magnetic_order": "none"}, "notes_on_the_results": {"notes": ["The holes are so heavy that they may hop rather than move in bands, which the calculation assumes.", "The bands have a gap of 5.19 eV, against a gap of 5.19 eV without spin–orbit coupling.", "Within 0.3 eV of their top, the valence bands have maxima at Γ (one valley), at the zone-boundary point k = (0.5, 0, 0) (one valley, 0.02 eV lower) and at the zone-boundary point k = (0.5, 0, 0.5) (one valley, 0.14 eV lower). Here k is in the reciprocal axes of the conventional cell. Valleys with a barrier of under 15 meV between them count as one. Where two bands cross, the interpolation can make the crossing look like a valley.", "The sums count the calculated bands' states within 1.2 eV of the band edges, with BoltzTraP2's limit on the Fermi function's argument (fd._FD_XMAX) set to 60. For the second set, our script finds the mean squared velocity at each energy in bins of 0.005 meV, on up to eight randomly shifted k-meshes.", "BoltzTraP2 interpolated the bands from 191 k-points that symmetry leaves distinct, and misses further points near the edges by about 1 meV. The crystal's lattice planes lie up to 10.5 Å apart, so each k-point near a band edge was put on a line of 12 across the zone, at right angles to those planes. As a check, the sums were repeated with lines of half as many, and with a Fourier series that is smoother from one line to the next, each time with other random shifts. That changes the given tables of Seebeck coefficients and conductivities by 4% or less, with a coefficient's size taken as at least 86 μV/K and at most 500.", "The values without an axis are for grains of all orientations side by side. It can conduct under 5% as well along a as it does at best, so the coefficient there is of little use."]}, "run_times": {"this_property": ["r²SCAN+SOC single point with band energies, 3 runs (28 atoms, 24 k-points): from 31 s (bands at 20 k-points) to 63 s (bands at 56 k-points) on 16 vCPUs (AMD EPYC), summing to 2.3 min.", "r²SCAN+SOC single point with band energies (28 atoms, 24 k-points, bands at 114 k-points): 4.2 min on 16 vCPUs (Intel Xeon).", "BoltzTraP2, band interpolation and Boltzmann transport, 3 runs (28 atoms, 14 bands): from 15 s to 21 s (both of those: 191 irreducible k-points) on 4 vCPUs (AMD EPYC), summing to 56 s.", "BoltzTraP2, band interpolation and search for valleys (28 atoms, 14 bands, 83 irreducible k-points): 2 s on 4 vCPUs (AMD EPYC).", "Together these used 1.8 vCPU-hours."]}}